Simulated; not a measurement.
{"formula": "Ca5Si2N6", "space_group": "C2/c", "property": "spin–orbit splittings at the band edges", "method": {"name": "r²SCAN with spin–orbit coupling", "program": "dft", "known_error": "In our tests on 11 semiconductors with no atom heavier than tellurium, r²SCAN's split-off energies were typically 5% under the measured ones (in Carrier and Wei, arXiv:cond-mat/0403409), while its gaps are usually too narrow, and its spin splittings have had only one test against measurement (Sakano et al., arXiv:1205.3005)."}, "notes": ["The bands, and so the gap, were made self-consistent with spin–orbit coupling, with no atom moved.", "The crystal has an inversion, which with time reversal keeps every level twofold, so no band's spins are split.", "Coordinates of k are in the reciprocal axes of the conventional cell.", "The remaining notes are on the crystal's structure and ground state.", "The gap in r²SCAN is typically 20 to 30% too narrow, by our tests."], "values": {"r²SCAN_gap_without_the_coupling_eV": 2.67, "r²SCAN_gap_with_the_coupling_eV": 2.67, "valence_top_at": "zone-boundary point k = (1, 0, 0)", "conduction_bottom_at": "Γ", "valence_spin_splitting_meV": 0, "valence_spin_splitting_coefficient_α_eV_Å": 0, "conduction_spin_splitting_meV": 0, "conduction_spin_splitting_coefficient_α_eV_Å": 0}, "structure": {"cell": {"a": 9.788, "b": 6.029, "c": 12.696, "beta": 100.24}, "sites": [["Ca", "4e", 0, 0.119, 0.25], ["Ca", "8f", 0.0646, 0.2399, 0.9989], ["Ca", "8f", 0.1534, 0.4142, 0.7163], ["Si", "8f", 0.2233, 0.3699, 0.4241], ["N", "8f", 0.0584, 0.4566, 0.3727], ["N", "8f", 0.151, 0.0419, 0.6478], ["N", "8f", 0.2242, 0.0688, 0.4376]], "relaxed_in": "r²SCAN", "starting_structure": "a calculated one from the Materials Project"}, "ground_state": {"method": "r²SCAN", "program": "dft", "energy_above_hull_meV_per_atom": 0, "magnetic_order": "none"}, "notes_on_the_results": {"notes": ["Without the coupling, neither edge is a threefold level that lies clear of the other bands, so no split-off energy is given."]}, "run_times": {"this_property": ["r²SCAN+SOC single point with band energies (26 atoms, 30 k-points, with a search for the band edges over many further k-points): 6.2 min on 16 vCPUs (AMD EPYC)."]}}